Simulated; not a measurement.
{"formula": "Cu3ScS3", "space_group": "R-3", "property": "lattice thermal conductivity", "of": {"temperature_K": 300}, "method": {"name": "the phonons' Boltzmann equation with three-phonon, four-phonon and isotope scattering, and wave-like tunnelling between branches, on forces from r²SCAN", "program": "The DFT code, phono3py 4.13 and FourPhonon 1.3, with our own scripts for the force constants", "known_error": "In our test of r²SCAN near 300 K on 7 crystals with such strongly damped phonons, it was typically a factor of 1.4 from the measured value, and mostly too low."}, "notes": ["The crystal is taken as perfectly ordered, and any mixing of its elements on one kind of site, as in a solid solution, would usually lower the conductivity, and greatly if their masses differ widely.", "The conductivity is a mean over directions, for the perfect lattice as it is at 0 K, whether or not that survives to this temperature.", "The force constants were fitted to the forces in 100 randomly displaced supercells, with Born charges found by perturbation theory with r²SCAN.", "The strongest bonds set the cubic forces' share, which says little of a loosely held atom.", "The carriers' medians are weighted by the heat that each mode carries, and that of the free path needn't be the product of the other two. These medians follow whichever modes still carry the heat, so more scattering can raise them.", "Branches are counted from the lowest at each wavevector.", "The phonons' mesh has 729 wavevectors, and a listed mode's share of the heat is that of all its equivalent wavevectors together. The modes nearest Γ also stand for the longer waves that the mesh misses, so their shares, and those of the lowest frequencies, depend on the mesh. The four-phonon rates are sampled at random, so the lifetime and share of a mode that is scattered mostly that way can be far off.", "Tunnelling between branches is in the conductivity, and is left out of the shares of the heat and of the medians.", "Wavevectors q are in the reciprocal axes of the conventional cell.", "The remaining notes are on the crystal's structure and ground state.", "r²SCAN puts Cu's and Ag's filled d levels too high, so such a compound's gap is typically 0.6 to 1.1 eV too narrow, and can close."], "caution": "Some of these results are doubtful; see the notes after them.", "structure": {"cell": {"a": 6.534, "c": 18.449}, "sites": [["Cu", "18f", 0.0001, 0.335, 0.1239], ["Sc", "6c", 0, 0, 0.3337], ["S", "18f", 0.0014, 0.3388, 0.9204]], "relaxed_in": "r²SCAN", "starting_structure": "a calculated one from the Materials Project"}, "values": {"conductivity_W_per_m_K": 1.3, "conductivity_by_axis_W_per_m_K": {"a": 1.3, "b": 1.3, "c": 1.2}, "isotopically_pure_conductivity_W_per_m_K": 1.3, "conductivity_in_100_nm_grains_W_per_m_K": 1.0, "conductivity_by_axis_within_one_100_nm_grain_W_per_m_K": {"a": 1.1, "b": 1.1, "c": 0.97}, "frequency_below_which_heat_is_carried_in_100_nm_grains_cm-1": {"50%": 47, "90%": 97}, "percent_of_heat_by_the_lowest_three_branches_in_100_nm_grains": 86, "lattice_thermal_diffusivity_mm2_per_s": 0.54, "isochoric_heat_capacity_MJ_per_m3_K": 2.36, "heat_carriers": {"median_free_path_nm": 18, "median_speed_km_per_s": 2.6, "median_lifetime_ps": 7.1, "percent_of_heat_capacity_that_carries_half_the_heat": 0.34}, "frequency_below_which_heat_is_carried_cm-1": {"50%": 46, "90%": 77}, "percent_of_heat_by_frequency_cm-1": {"0 to 20": 5, "20 to 40": 39, "40 to 60": 33, "60 to 80": 13, "80 to 100": 2, "100 to 120": 1, "120 to 140": 0, "140 to 160": 1, "160 to 180": 0, "180 to 200": 0, "over 200": 5}, "percent_of_heat_by_branch": {"1": 29, "2": 27, "3": 33, "4": 1, "5": 0, "6": 0, "7 to 42": 10}, "modes_that_carry_the_most_heat": [{"branch": 3, "at": "q = (1/9, 0, 0)", "equivalent_wavevectors": 6, "frequency_cm-1": 35, "speed_km_per_s": 5.1, "lifetime_ps": 14, "percent_of_heat": 10.0}, {"branch": 3, "at": "q = (0, 0, 1/3)", "equivalent_wavevectors": 2, "frequency_cm-1": 34, "speed_km_per_s": 5.3, "lifetime_ps": 20, "percent_of_heat": 5.2}, {"branch": 3, "at": "q = (0, 1/9, 1/3)", "equivalent_wavevectors": 6, "frequency_cm-1": 46, "speed_km_per_s": 4.8, "lifetime_ps": 7.5, "percent_of_heat": 4.0}, {"branch": 3, "at": "q = (1/9, 0, 1/3)", "equivalent_wavevectors": 6, "frequency_cm-1": 46, "speed_km_per_s": 4.7, "lifetime_ps": 7.6, "percent_of_heat": 4.0}, {"branch": 1, "at": "q = (1/9, 0, 0)", "equivalent_wavevectors": 6, "frequency_cm-1": 17, "speed_km_per_s": 2.5, "lifetime_ps": 20, "percent_of_heat": 3.7}, {"branch": 2, "at": "q = (1/9, 0, 1/3)", "equivalent_wavevectors": 6, "frequency_cm-1": 28, "speed_km_per_s": 3.0, "lifetime_ps": 16, "percent_of_heat": 3.4}, {"branch": 2, "at": "q = (0, 1/9, 1/3)", "equivalent_wavevectors": 6, "frequency_cm-1": 28, "speed_km_per_s": 2.9, "lifetime_ps": 15, "percent_of_heat": 3.1}, {"branch": 2, "at": "q = (1/9, 0, 0)", "equivalent_wavevectors": 6, "frequency_cm-1": 21, "speed_km_per_s": 3.0, "lifetime_ps": 11, "percent_of_heat": 2.8}], "heat_capacity_weighted_anharmonic_linewidth_percent_of_frequency": 6.8, "cubic_forces_at_classical_thermal_displacements_percent_of_harmonic": 26, "four_phonon_percent_of_heat_carrying_phonons_scattering": 17, "tunnelling_percent_of_conductivity": 22}, "ground_state": {"method": "r²SCAN", "program": "dft", "energy_above_hull_meV_per_atom": 10, "magnetic_order": "none"}, "notes_on_the_results": {"notes": ["The conductivity would be 22% higher without four-phonon scattering, and unchanged in the relaxation-time approximation.", "Our own correction for the longest sound waves, which phono3py's mesh samples poorly, gives 13% of the conductivity.", "The grains' walls are taken to scatter every phonon. The conductivity in grains includes 0.28 W/(m K) of tunnelling, which was calculated again with the walls' scattering added to the modes' widths. The values by axis within one grain include tunnelling.", "Tunnelling isn't calculated again for the mean values without four-phonon scattering and with one isotope of each element, but is held at 0.28 W/(m K).", "By the fitted force constants, the lowest optical mode at Γ is 80 cm⁻¹, moving the atoms mostly along c, with 91% of its kinetic energy on Cu; and the lowest mode of the waves that double the cell, at q = (1/2, 0, 1/2), is 60 cm⁻¹, with 75% of its kinetic energy on Cu and 16% on S. A mode can be low because its atoms are heavy, so these shares needn't show which atom is held most loosely.", "At 300 K its phonons are strongly damped. Heat then also shifts their frequencies, which is left out, and can change the value by a third or more.", "A separate calculation of its harmonic spectrum, by frozen waves, found no imaginary mode at its own wavevectors."]}, "run_times": {"this_property": ["Drawing of randomly displaced supercells: 2 s on 4 vCPUs (AMD EPYC).", "r²SCAN single point, 102 runs: from 8 s (42 atoms, 12 k-points) to 29 s (70 atoms, 12 k-points) on 16 vCPUs (AMD EPYC), summing to 29 min.", "r²SCAN single point, 2 runs (42 atoms, 9 k-points): 29 s each on 4 vCPUs (AMD EPYC).", "r²SCAN DFPT permittivity and Born charges with their ground state (14 atoms, 100 k-points, further k-points of its own for the field's response): 42 s on 16 vCPUs (AMD EPYC).", "phono3py and FourPhonon, phonon Boltzmann transport with three-phonon scattering and randomly sampled four-phonon processes, after a fit of force constants to given forces (14 atoms, 729 three-phonon q-points): 5.7 min on 16 vCPUs (AMD EPYC).", "Together these used 9.4 vCPU-hours."]}}